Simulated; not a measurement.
{"formula": "La4Zn3", "space_group": "R-3m", "property": "relaxed structure and formation energy", "method": {"name": "r²SCAN", "program": "dft", "known_error": "On alloys and other crystals with few anions or none in our tests, it missed measured formation enthalpies by 0.05 eV per atom and volumes by 1.5% on average. Its competing phases and elements may have used any of our builds. Put on one zero, their energies agreed within 0.13 meV per atom in nine of ten, but about one magnetic run in fifty ended in another state."}, "notes": ["A learned potential took the relaxation's first steps, and DFT finished it. No distortion of lower symmetry was looked for, except any that an order of spins or orbitals brings, so the crystal may be unstable against one.", "The hull is built from a list of measured and predicted phases of these elements, in the same method. Most of those were relaxed by a learned potential and then loosely by DFT, which in a few left the potential's cell as it was.", "The states at the Fermi level are averaged over about 0.1 eV.", "A label such as La1 counts that element's sites, in the structure's order.", "The formation energy is relative to double hcp La and hcp Zn.", "Our list of phases has no other structure of this formula, so none was compared."], "values": {"formation_energy_eV_per_atom": -0.216, "energy_above_hull_meV_per_atom": 75, "cohesive_energy_eV_per_atom": 3.09, "band_gap_eV": 0.0, "states_at_fermi_level_per_eV_per_atom": 1.17, "unenhanced_sommerfeld_coefficient_mJ_per_K2_per_mol_of_atoms": 2.75, "density_g_per_cm3": 6.16, "volume_Å3_per_atom": 28.93, "magnetic_order": "none", "dimensions_of_bonding": 3, "is_polar": false, "nearest_neighbours_Å": {"La–Zn": 3.16}, "neighbours": {"La1": "5 Zn (1 at 3.18, 1 at 3.24 and 3 at 3.27 Å) and 6 La (3 at 3.62 and 3 at 3.67 Å)", "La2": "7 Zn (3 at 3.16, 1 at 3.21 and 3 at 3.26 Å) and 6 La (3 at 3.67 and 3 at 3.84 Å)", "Zn1": "8 La (2 at 3.24 and 6 at 3.26 Å)", "Zn2": "8 La at 3.16 to 3.27 Å"}, "shortest_distances_of_other_pairs_Å": {"Zn–Zn": 3.66}, "lowest_mixture_of_other_formulas": [{"formula": "LaZn", "space_group": "Pm-3m", "share_of_atoms": 0.571, "formation_energy_eV_per_atom": -0.329, "structure_is_from": "the Materials Project"}, {"formula": "La2Zn", "space_group": "I4/mmm", "share_of_atoms": 0.429, "formation_energy_eV_per_atom": -0.242, "structure_is_by_analogy": true}], "energy_above_that_mixture_meV_per_atom": 75}, "structure": {"cell": {"a": 5.259, "c": 25.366}, "sites": [["La", "6c", 0, 0, 0.1278], ["La", "6c", 0, 0, 0.3797], ["Zn", "3a", 0, 0, 0], ["Zn", "6c", 0, 0, 0.2531]], "relaxed_in": "r²SCAN", "before_relaxation": {"source": "a calculated one from the Alexandria database", "space_group": "R-3m", "cell": {"a": 5.275, "c": 25.391}, "sites": [["La", "6c", 0, 0, 0.1278], ["La", "6c", 0, 0, 0.3796], ["Zn", "3a", 0, 0, 0], ["Zn", "6c", 0, 0, 0.2529]]}}, "notes_on_the_results": {"notes": ["No lower state came from starting with parallel or opposed spins."]}, "run_times": {"relaxation_and_ground_state": ["The learned potential PET-MAD, first guess at the structure, which DFT may not use (7 atoms): 15 s on 4 vCPUs (AMD EPYC).", "r²SCAN single point, 15 runs: from 8 s (7 atoms, 196 k-points, light settings) to 67 s (14 atoms, 98 k-points, spin-polarised, light settings) on 4 vCPUs, summing to 8.3 min.", "r²SCAN single point, 2 runs (14 atoms, 100 k-points, spin-polarised, light settings): 11 to 13 s each on 16 vCPUs (AMD EPYC).", "r²SCAN relaxation (7 atoms, 196 k-points, 4 steps): 18 s on 4 vCPUs (AMD EPYC).", "r²SCAN single point with band energies (7 atoms, 256 k-points, bands at 150 k-points): 7 s on 16 vCPUs (AMD EPYC).", "Together these used 44 vCPU-minutes."]}}